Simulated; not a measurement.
{"material": "ZrO2 with Zn on 6.25% of the cation sites and compensating vacancies on 3.12% of the O sites, stress-free", "series": ["ZrO2 with 2 X on cation sites and 2 anion vacancies, in a cell of 32 formula units, stress-free: the element X changes", "Fluorite oxides with 2 Zn on cation sites and 2 anion vacancies, in a cell of 32 formula units, stress-free: the host changes", "ZrO2 with n Zn on cation sites and n anion vacancies, in a cell of 32 formula units, stress-free: the number n changes"], "method": "Plane-wave PAW DFT in our DFT code, with static nuclei, in a neutral periodic cell of 32 formula units, Zr30Zn2O62. Structures were searched with the learned potential PET-MAD, which also proposed the steps, and relaxed on r²SCAN+rVV10's forces at the k-point (¼, ¼, ¼). Values in r²SCAN, PBEsol and LDA are each relaxed again in that functional, on its own lattice, and HSE06's are single points on the r²SCAN+rVV10 structures. Energies, gaps and charges are taken on four k-points that include Γ, after a search for lower electronic states, which also tries spin in the main method, and in the others if the gap is narrow. A gap is between the last filled and the first empty level there, a defect's included. The smooth cutoff is centred at 570 eV, or 510 eV in HSE06. The cell's edges are free and its angles held. The polar phase's long axis is a, its polar and spacer layers alternate along b, and its polar axis is c. Space groups are those of the pure oxides. The starting state was tested for a plateau by relaxing its atoms further, towards 0.001 eV/Å, and then its cell if they moved, and any fall of over 0.5 meV per formula unit was kept. The reversed states and any minimum on a route weren't tested so. The cations are in one fixed quasi-random arrangement. Coordinations are Hoppe's effective ones, with their weighted bond lengths. The dopants' and vacancies' sites aren't searched again in the reversed state, so it can differ in energy. Uniform reversal is a climbing elastic band on which the rows of anions along c are held in step, as is the ions' net shift along a and b. The atoms are otherwise free. A barrier is its top over the starting state. That top wasn't tested for a second unstable direction, so a lower way may lie beside it. The polarisation is half the charge that a reversal moves along c, by Berry phases. Those phases, and the images' and the reversed state's energies, are at (¼, ¼, ¼). The steepest slope is the field along c at which the band's own path would run downhill throughout. Nothing is relaxed in a field, so it only estimates the intrinsic coercive field. Real films switch by nuclei and moving walls, at lower fields. The free path holds no atoms, and its barrier depends on the cell's size. It was searched with PET-MAD, on which its way between the saddles rests. The other methods have only the saddle that is highest in the main one.", "known_errors": ["The checks against measurements give mean differences, for r²SCAN+rVV10 unless another method is named. Our marks were set beforehand. A value's is in brackets, and changes between compositions or stresses have to be within 50% of their size, with 80% going the right way.", "The polarisation by the tetragonal route, against spontaneous ones inferred from Y-doped HfO2 films: 12% off on 3 values (mark 20%). This met our marks.", "That polarisation, against √3 times the remanent one of (111) HfO2 films with Ce, Y or Zr: 2.1 times as large on 5 values (mark 20%); the changes are 46% off; 2 of 2 go the right way. This missed our marks. A remanent value counts only the part of a film that is polar and switches.", "The steepest slope of a uniform reversal's energy against its polarisation, on the route where it's least, against the coercive fields along c of (111) HfO2 films with Ce, Y or Zr: 7.7 times as large on 5 values (mark 50%). This missed our marks. Films switch by nuclei and moving walls.", "Barriers have no measured values. Other dopants weren't checked, nor the effects of vacancies or strain.", "VASP's r²SCAN+rVV10 differs by 4% on 22 barriers (of 74 meV per formula unit on average).", "In undoped crystals, on 24 barriers (of 106 meV per formula unit on average), the differences from the RPA are 5% for r²SCAN+rVV10, 7% for r²SCAN, 5% for PBEsol, 9% for LDA and 12% for HSE06.", "The free path is searched twice, the second time harder, and the lower sound one is kept. ", "Our DFT code warns that the Berry phases' mesh is coarse, but 2×2×4 k-points changed 15 polarisations by 0.3% at most.", "Another quasi-random arrangement of the dopants changed 48 uniform barriers by 11% on average, and 37 meV per formula unit at most."], "starting_state": {"r²SCAN+rVV10": {"a_b_c_A": [5.244, 5.065, 5.098], "volume_per_cation_site_A3": 33.85, "by_element": {"Zn": {"coordination": 5.0, "bond_A": 2.078, "bader_charge_e": 1.38}, "Zr": {"coordination": 6.6, "bond_A": 2.138, "bader_charge_e": 2.68}, "O": {"coordination": 3.4, "bond_A": 2.135, "bader_charge_e": -1.34}}, "mean_anion_shifts_from_fluorite_A": {"tetragonal_along_a": 0.326, "polar_along_c": 0.239, "antipolar_along_c": 0.246}}, "gap_eV": {"r²SCAN+rVV10": 3.95, "HSE06": 5.13}}, "uniform_reversal": {"by the tetragonal structure": {"motion": "The threefold oxygens go back through their fluorite sites, and the same layers end polar.", "barrier_meV_per_formula_unit": {"r²SCAN+rVV10": 12.0, "r²SCAN": 14.4, "PBEsol": 14.0, "LDA": 7.9, "HSE06": 14.8}, "polarisation_uC_per_cm2": {"r²SCAN+rVV10": 44.4, "r²SCAN": 42.8, "PBEsol": 45.2, "LDA": 46.2}, "steepest_slope_as_a_field_there_and_back_MV_per_cm": {"r²SCAN+rVV10": [5.4, 7.0], "r²SCAN": [5.3, 7.1], "PBEsol": [6.0, 7.7], "LDA": [6.4, 7.8]}, "reversed_state's_energy_meV_per_formula_unit": {"r²SCAN+rVV10": 1.0, "r²SCAN": 1.1, "PBEsol": 1.1, "LDA": 0.9}, "r²SCAN+rVV10": {"tetragonal_minimum": "yes", "note": "A structure on the way lies below both polar states, so they're only metastable against it.", "anions'_mean_travel_against_the_cations_A": 0.488, "effective_charge_of_an_anion_over_that_travel_e": -1.98, "images": {"charge_switched_uC_per_cm2": [0.0, 6.2, 13.9, 22.9, 30.9, 38.5, 46.2, 53.8, 62.2, 70.5, 77.1, 83.3, 88.8], "energy_meV_per_formula_unit": [0.0, 4.1, 10.2, 12.1, 9.1, -1.6, -7.1, -2.2, 6.9, 10.7, 8.8, 3.9, 1.0], "largest_force_left_eV_per_A": 0.06}}, "top": {"r²SCAN+rVV10": {"a_b_c_A": [5.205, 5.086, 5.093], "volume_per_cation_site_A3": 33.7, "by_element": {"Zn": {"coordination": 4.8, "bond_A": 2.066, "bader_charge_e": 1.38}, "Zr": {"coordination": 6.4, "bond_A": 2.138, "bader_charge_e": 2.69}, "O": {"coordination": 3.3, "bond_A": 2.136, "bader_charge_e": -1.34}}, "mean_anion_shifts_from_fluorite_A": {"tetragonal_along_a": 0.275, "polar_along_c": 0.105, "antipolar_along_c": 0.097}}, "gap_eV": {"r²SCAN+rVV10": 4.03, "HSE06": 5.2}}}, "with the layers changing roles": {"motion": "The spacer layers turn polar as the polar ones turn into spacers. Halfway is the Pbcn structure, or the tetragonal one where the antipolar shift vanishes.", "barrier_meV_per_formula_unit": {"r²SCAN+rVV10": 27.7, "r²SCAN": 24.9, "PBEsol": 26.8, "HSE06": 26.4}, "polarisation_uC_per_cm2": {"r²SCAN+rVV10": 43.2, "r²SCAN": 40.2, "PBEsol": 42.3, "LDA": 43.8}, "steepest_slope_as_a_field_there_and_back_MV_per_cm": {"r²SCAN+rVV10": [6.8, 2.4], "r²SCAN": [5.5, 1.9], "PBEsol": [6.5, 2.2], "LDA": [9.2, 4.2]}, "reversed_state's_energy_meV_per_formula_unit": {"r²SCAN+rVV10": 24.1, "r²SCAN": 21.7, "PBEsol": 24.3, "LDA": 27.9}, "antipolar_shift_near_halfway_A": {"r²SCAN+rVV10": 0.01, "r²SCAN": 0.02, "PBEsol": 0.01, "LDA": 0.0}, "r²SCAN+rVV10": {"anions'_mean_travel_against_the_cations_A": 0.475, "effective_charge_of_an_anion_over_that_travel_e": -1.98, "images": {"charge_switched_uC_per_cm2": [0.0, 5.4, 11.2, 17.5, 24.2, 31.3, 39.0, 46.0, 51.3, 59.1, 65.5, 71.2, 75.9, 81.7, 86.4], "energy_meV_per_formula_unit": [0.0, 2.9, 7.8, 10.5, 10.1, 7.2, 3.5, 3.0, 4.8, 13.9, 22.6, 27.2, 27.8, 25.8, 24.1], "largest_force_left_eV_per_A": 0.08}}, "top": {"r²SCAN+rVV10": {"a_b_c_A": [5.238, 5.097, 5.087], "volume_per_cation_site_A3": 33.95, "by_element": {"Zn": {"coordination": 4.5, "bond_A": 2.046, "bader_charge_e": 1.38}, "Zr": {"coordination": 6.3, "bond_A": 2.131, "bader_charge_e": 2.69}, "O": {"coordination": 3.3, "bond_A": 2.131, "bader_charge_e": -1.34}}, "mean_anion_shifts_from_fluorite_A": {"tetragonal_along_a": 0.316, "polar_along_c": -0.175, "antipolar_along_c": 0.176}}, "gap_eV": {"r²SCAN+rVV10": 4.02, "HSE06": 5.21}}}, "across the cation planes": {"motion": "The threefold oxygens go on through a plane of cations, by the Pbcm structure. That moves charge the opposite way to the other two routes.", "barrier_meV_per_formula_unit": {"r²SCAN+rVV10": 131.7, "r²SCAN": 141.4, "PBEsol": 132.6, "LDA": 131.7, "HSE06": 159.0}, "polarisation_uC_per_cm2": {"r²SCAN+rVV10": 72.0, "r²SCAN": 73.0, "PBEsol": 71.8, "LDA": 72.7}, "steepest_slope_as_a_field_there_and_back_MV_per_cm": {"r²SCAN+rVV10": [19.5, 10.8], "r²SCAN": [20.6, 11.2], "PBEsol": [19.1, 11.1], "LDA": [20.0, 11.6]}, "reversed_state's_energy_meV_per_formula_unit": {"r²SCAN+rVV10": 24.3, "r²SCAN": 24.7, "PBEsol": 24.3, "LDA": 24.5}, "r²SCAN+rVV10": {"anions'_mean_travel_against_the_cations_A": 0.783, "effective_charge_of_an_anion_over_that_travel_e": -2.01, "images": {"charge_switched_uC_per_cm2": [0.0, 9.2, 18.3, 29.7, 43.3, 57.3, 70.4, 91.8, 110.1, 124.3, 134.3, 138.8, 143.9], "energy_meV_per_formula_unit": [0.0, 15.7, 52.3, 84.8, 107.7, 124.9, 131.6, 117.2, 86.1, 56.3, 41.9, 30.4, 24.3], "largest_force_left_eV_per_A": 0.05}}, "top": {"r²SCAN+rVV10": {"a_b_c_A": [5.281, 5.002, 5.027], "volume_per_cation_site_A3": 33.2, "by_element": {"Zn": {"coordination": 4.7, "bond_A": 2.063, "bader_charge_e": 1.37}, "Zr": {"coordination": 6.1, "bond_A": 2.125, "bader_charge_e": 2.67}, "O": {"coordination": 3.1, "bond_A": 2.112, "bader_charge_e": -1.33}}, "mean_anion_shifts_from_fluorite_A": {"tetragonal_along_a": 0.33, "polar_along_c": 0.612, "antipolar_along_c": 0.603}}, "gap_eV": {"r²SCAN+rVV10": 3.6, "HSE06": 4.79}}}}, "easiest_uniform_route": {"r²SCAN+rVV10": "by the tetragonal structure", "r²SCAN": "by the tetragonal structure", "PBEsol": "by the tetragonal structure", "LDA": "by the tetragonal structure", "HSE06": "by the tetragonal structure"}, "lowest_free_path_found": {"search": "PET-MAD relaxed 14 paths, towards 3 reversed states. The one that was kept, by its r²SCAN+rVV10 top, began as the route by the tetragonal structure, taken as a moving front. It has 3 high summits in PET-MAD, of which r²SCAN+rVV10 refined 1.", "barrier_meV_per_formula_unit": {"r²SCAN+rVV10": 7.8, "r²SCAN": 8.3, "PBEsol": 8.1, "LDA": 4.3, "HSE06": 8.9}, "r²SCAN+rVV10": {"barrier_eV_per_cell": 0.25, "barrier_over_the_lowest_uniform_one": 0.65, "rows_of_oxygen_at_the_top": {"under a fifth of the way": 0, "on their way": 5, "over four fifths of the way": 3}}, "top": {"r²SCAN+rVV10": {"a_b_c_A": [5.219, 5.087, 5.092], "volume_per_cation_site_A3": 33.79, "by_element": {"Zn": {"coordination": 4.8, "bond_A": 2.059, "bader_charge_e": 1.38}, "Zr": {"coordination": 6.4, "bond_A": 2.137, "bader_charge_e": 2.69}, "O": {"coordination": 3.3, "bond_A": 2.134, "bader_charge_e": -1.34}}, "mean_anion_shifts_from_fluorite_A": {"tetragonal_along_a": 0.294, "polar_along_c": -0.156, "antipolar_along_c": -0.13}}, "gap_eV": {"r²SCAN+rVV10": 4.09, "HSE06": 5.27}}}, "changes": {"from": "ZrO2, stress-free", "the barrier to uniform reversal by the tetragonal structure, in meV per formula unit": {"r²SCAN+rVV10": -30.2, "r²SCAN": -26.4, "PBEsol": -27.5, "LDA": -31.1, "HSE06": -26.3, "methods_agree_on_the_sign": "yes"}, "the barrier to uniform reversal with the layers changing roles, in meV per formula unit": "Not compared, as the two cases' bands pass by different structures halfway.", "the barrier to uniform reversal across the cation planes, in meV per formula unit": {"r²SCAN+rVV10": 2.6, "r²SCAN": -1.0, "PBEsol": -2.2, "LDA": 1.0, "HSE06": -4.8, "methods_agree_on_the_sign": "no"}, "the barrier on the lowest free path found, in meV per formula unit": {"r²SCAN+rVV10": -34.4, "r²SCAN": -32.5, "PBEsol": -33.5, "LDA": -34.0, "HSE06": -32.0, "methods_agree_on_the_sign": "yes", "note": "The two paths differ in kind, as only one has its rows in step at its top."}, "the polarisation that reverses by the tetragonal structure, in μC/cm²": {"r²SCAN+rVV10": -9.3, "r²SCAN": -8.9, "PBEsol": -9.3, "LDA": -10.2, "methods_agree_on_the_sign": "yes"}, "the polarisation that reverses across the cation planes, in μC/cm²": {"r²SCAN+rVV10": 5.5, "r²SCAN": 5.2, "PBEsol": 5.6, "LDA": 6.6, "methods_agree_on_the_sign": "yes"}}, "r²SCAN+rVV10_structure_at_the_top_by_the_tetragonal_structure": {"cell_A": [[10.409, 0.0, 0.0], [0.0, 10.172, 0.0], [0.0, 0.0, 10.186]], "fractional_positions": {"Zn": "0.0088 0.9984 0.0143; 0.2280 0.5332 0.2590", "Zr": "0.0213 0.0089 0.5035; 0.9894 0.2403 0.2435; 0.0028 0.2489 0.7597; 0.0052 0.5034 0.0196; 0.9916 0.5096 0.5201; 0.9908 0.7508 0.2618; 0.9952 0.7594 0.7767; 0.2382 0.0112 0.2505; 0.2433 0.9848 0.7643; 0.2417 0.2346 0.9915; 0.2716 0.2335 0.5220; 0.2431 0.5051 0.7556; 0.2558 0.7398 0.0076; 0.2551 0.7420 0.5057; 0.4969 0.0042 0.0095; 0.5100 0.9958 0.5033; 0.5021 0.2421 0.2705; 0.4983 0.2544 0.7644; 0.5100 0.5104 0.0049; 0.5018 0.5000 0.5046; 0.4924 0.7404 0.2550; 0.4945 0.7486 0.7523; 0.7425 0.0070 0.2475; 0.7428 0.0040 0.7629; 0.7601 0.2426 0.9995; 0.7722 0.2416 0.5056; 0.7397 0.5057 0.2600; 0.7449 0.5087 0.7577; 0.7566 0.7543 0.0073; 0.7591 0.7571 0.5161", "O": "0.1394 0.1443 0.1346; 0.1192 0.1570 0.3852; 0.1571 0.1208 0.6370; 0.1038 0.1211 0.8827; 0.1165 0.3946 0.1595; 0.1082 0.3740 0.6141; 0.1507 0.3703 0.8767; 0.1352 0.6577 0.1424; 0.0986 0.6255 0.3982; 0.1429 0.6337 0.6469; 0.1074 0.6182 0.8950; 0.0759 0.9092 0.1774; 0.1730 0.8971 0.4085; 0.0889 0.8862 0.6537; 0.1512 0.8639 0.8941; 0.3849 0.1484 0.1352; 0.3665 0.1047 0.3885; 0.4076 0.1241 0.6341; 0.3522 0.1120 0.8839; 0.3932 0.3568 0.3986; 0.3487 0.3636 0.6591; 0.4031 0.3574 0.9258; 0.3893 0.6173 0.1342; 0.3485 0.6079 0.3894; 0.3938 0.6169 0.6371; 0.3583 0.6131 0.8860; 0.3375 0.8816 0.1338; 0.4170 0.8503 0.3998; 0.3457 0.8660 0.6404; 0.4022 0.8666 0.8887; 0.6374 0.1367 0.1304; 0.6168 0.1281 0.3825; 0.6555 0.1343 0.6317; 0.6018 0.1324 0.8851; 0.5646 0.3981 0.1674; 0.6586 0.3808 0.4084; 0.5908 0.3941 0.6625; 0.6573 0.3918 0.9092; 0.6432 0.6317 0.1308; 0.5979 0.6250 0.3791; 0.6438 0.6309 0.6296; 0.6077 0.6381 0.8801; 0.5827 0.8916 0.1538; 0.6667 0.8898 0.4023; 0.5956 0.8841 0.6487; 0.6498 0.8923 0.9059; 0.8849 0.1133 0.1196; 0.8675 0.1150 0.3723; 0.9093 0.1267 0.6207; 0.8497 0.1394 0.8582; 0.8381 0.3596 0.1529; 0.9259 0.3633 0.3969; 0.8492 0.3727 0.6471; 0.9115 0.3683 0.9045; 0.8924 0.6098 0.1427; 0.8443 0.6164 0.3924; 0.8929 0.6242 0.6458; 0.8555 0.6227 0.8910; 0.8270 0.8449 0.1744; 0.9220 0.8555 0.4248; 0.8400 0.8618 0.6690; 0.9011 0.8722 0.9158"}}, "notes_on_the_results": {"doubts": ["On the route across the cation planes, in r²SCAN+rVV10, r²SCAN, PBEsol and LDA, an atom ends on another site than its own, as when it fills a vacancy. That hop is part of the route's energies and of the charge that it moves."]}, "run_times": ["tighter r²SCAN+rVV10 relaxations of the phases in our DFT code, 12 runs (94 atoms): 38 to 486 s each on 8 vCPUs (AMD EPYC, Intel Xeon).", "one route's r²SCAN+rVV10 relaxations and elastic bands in our DFT code, with starts and steps from PET-MAD, 3 runs (94 atoms): 1,588 to 3,078 s each on 8 vCPUs (Intel Xeon).", "a search for paths with PET-MAD, and its r²SCAN+rVV10 saddles in our DFT code, 2 runs (94 atoms): 1,031 to 1,163 s each on 16 vCPUs (AMD EPYC, AMD EPYC 9755).", "r²SCAN+rVV10 single points in our DFT code, with a search for lower electronic states and Bader charges (94 atoms): 655 s on 16 vCPUs (AMD EPYC).", "the phases, bands and saddle relaxed again in r²SCAN, in our DFT code, with steps from PET-MAD (94 atoms): 1,343 s on 8 vCPUs (AMD EPYC).", "tighter r²SCAN relaxations of the phases in our DFT code (94 atoms): 565 s on 8 vCPUs (Intel Xeon).", "r²SCAN single points in our DFT code, with a search for lower electronic states (94 atoms): 214 s on 16 vCPUs (AMD EPYC).", "the phases, bands and saddle relaxed again in PBEsol, in our DFT code, with steps from PET-MAD (94 atoms): 2,330 s on 8 vCPUs (AMD EPYC).", "tighter PBEsol relaxations of the phases in our DFT code (94 atoms): 477 s on 8 vCPUs (Intel Xeon).", "PBEsol single points in our DFT code, with a search for lower electronic states (94 atoms): 106 s on 16 vCPUs (Intel Xeon).", "the phases, bands and saddle relaxed again in LDA, in our DFT code, with steps from PET-MAD (94 atoms): 1,658 s on 8 vCPUs (AMD EPYC).", "tighter LDA relaxations of the phases in our DFT code (94 atoms): 188 s on 8 vCPUs (AMD EPYC).", "LDA single points in our DFT code, with a search for lower electronic states (94 atoms): 50 s on 16 vCPUs (AMD EPYC).", "HSE06 single points in our DFT code, with a search for lower electronic states (94 atoms): 2,973 s on 16 vCPUs (Intel Xeon 6975P-C).", "r²SCAN+rVV10 single points in our DFT code, with a search for lower electronic states and Berry phases (94 atoms): 713 s on 16 vCPUs (AMD EPYC).", "r²SCAN single points in our DFT code, with a search for lower electronic states and Berry phases (94 atoms): 2,044 s on 16 vCPUs (Intel Xeon).", "PBEsol single points in our DFT code, with a search for lower electronic states and Berry phases (94 atoms): 1,348 s on 16 vCPUs (Intel Xeon).", "LDA single points in our DFT code, with a search for lower electronic states and Berry phases (94 atoms): 179 s on 16 vCPUs (AMD EPYC).", "r²SCAN+rVV10 single points in our DFT code, with a search for lower electronic states, 2 runs (94 atoms): 76 to 143 s each on 16 vCPUs (AMD EPYC, Intel Xeon 6975P-C)."]}